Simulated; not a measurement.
{"formula": "TbNi2Si2", "space_group": "I4/mmm", "property": "relaxed structure and formation energy", "method": {"name": "r²SCAN", "program": "our DFT code", "known_error": "On compounds of trivalent lanthanides with 4f in the core in our tests, it missed measured volumes by 1.5% and five formation enthalpies by 0.1 eV per atom on average. Its competing phases and elements may have used one too. Put on one zero, their energies agreed within 0.13 meV per atom in nine of ten, but about one magnetic run in fifty ended in another state."}, "notes": ["A learned potential took the relaxation's first steps, and DFT finished it. No distortion of lower symmetry was looked for, except any that an order of spins or orbitals brings, so the crystal may be unstable against one.", "The hull is built from a list of measured and predicted phases of these elements, in the same method. Most of those were relaxed by a learned potential and then loosely by DFT, which in a few left the potential's cell as it was.", "The states at the Fermi level are averaged over about 0.1 eV.", "Our list of phases has no other structure of this formula, so none was compared.", "Tb is calculated as trivalent, with its 4f electrons held in the core, so their moment and levels are left out. Its PAW file is pslibrary's, regenerated with an added f projector that was set by agreement with VASP."], "values": {"formation_energy_eV_per_atom": -0.879, "energy_above_hull_meV_per_atom": 0, "band_gap_eV": 0.0, "states_at_fermi_level_per_eV_per_atom": 0.6, "unenhanced_sommerfeld_coefficient_mJ_per_K2_per_mol_of_atoms": 1.42, "density_g_per_cm3": 7.45, "volume_Å3_per_atom": 14.83, "magnetic_order_without_4f_moments": "none", "dimensions_of_bonding": 3, "is_polar": false, "nearest_neighbours_Å": {"Ni–Si": 2.29, "Tb–Si": 3.05}, "neighbours": {"Tb": "8 Si at 3.05 Å and 8 Ni at 3.09 Å [2 more Si at 3.53 Å]", "Ni": "4 Si at 2.29 Å, 4 Ni at 2.80 Å and 4 Tb at 3.09 Å", "Si": "4 Ni at 2.29 Å, 1 Si at 2.43 Å and 4 Tb at 3.05 Å [1 more Tb at 3.53 Å]"}, "shortest_distances_of_other_pairs_Å": {"Tb–Tb": 3.95}, "lowest_mixture_of_other_formulas": [{"formula": "TbNi3Si2", "space_group": "C2/m", "share_of_atoms": 0.6, "formation_energy_eV_per_atom": -0.777, "structure_is_from": "Alexandria"}, {"formula": "TbNiSi2", "space_group": "Cmcm", "share_of_atoms": 0.4, "formation_energy_eV_per_atom": -0.886, "structure_is_from": "the Materials Project"}], "energy_above_that_mixture_meV_per_atom": -58}, "measured": ["Measured at an unlisted temperature: a = 3.958 Å and c = 9.540 Å (Shigeoka et al., Journal of the Physical Society of Japan 61, 4559, 1992; COD 1540968). The relaxed volume is 0.8% smaller. In the measured cell, the relaxed fractional coordinates put every atom within 0.01 Å of its measured place.", "The measured magnetic order of its Tb atoms is antiferromagnetic, with k = (1/2, 1/2, 0), at 4.2 K, by neutron diffraction, on a polycrystal (Nguyen et al., Solid State Communications, 1983). The calculation holds the 4f electrons of Tb in the core, and so leaves out their moments.", "The measured ordered moment of its Tb atoms is 8.8 ± 0.2 μB, at 4.2 K, by neutron diffraction, on a polycrystal (Nguyen et al., Solid State Communications, 1983). The calculation holds the 4f electrons of Tb in the core, and so leaves out their moments.", "The measured direction of the moments of its Tb atoms is along c, at 4.2 K, by neutron diffraction, on a polycrystal (Nguyen et al., Solid State Communications, 1983). The calculation holds the 4f electrons of Tb in the core, and so leaves out their moments.", "A real order can be non-collinear, or repeat over a longer distance than any of the few arrangements that are calculated.", "An ordered moment that is measured by neutrons includes the orbital part, and in an antiferromagnet is lowered by zero-point fluctuations of the spins, while a calculated one is the spin within a sphere.", "Measured: volume 14.90 Å³/atom (diffraction).", "Measured: volume 14.95 Å³/atom (diffraction)."], "structure": {"cell": {"a": 3.953, "c": 9.487}, "sites": [["Tb", "2a", 0, 0, 0], ["Ni", "4d", 0, 0.5, 0.25], ["Si", "4e", 0, 0, 0.3718]], "relaxed_in": "r²SCAN", "before_relaxation": {"source": "a measured one from the Crystallography Open Database", "space_group": "I4/mmm", "cell": {"a": 3.958, "c": 9.54}, "sites": [["Tb", "2a", 0, 0, 0], ["Ni", "4d", 0, 0.5, 0.25], ["Si", "4e", 0, 0, 0.372]]}}, "notes_on_the_results": {"notes": ["The formation energy is relative to hcp Tb (with weak ferromagnetic 5d moments in r²SCAN; another order or stacking of that metal may lie slightly lower), ferromagnetic fcc Ni and diamond Si.", "The relaxed crystal is itself among the listed phases, one from the Materials Project, and the Materials Project or the COD lists a sample in its space group.", "Formation energies here have false steps from one lanthanide to the next. The energy above the hull mostly cancels these steps. These calculations overstate the lanthanides' contraction. In our r²SCAN tests against measured cells, insulators' volumes were typically 2% too large with Pr or Nd and 1 to 2% too small with Dy to Tm, against 0.5% too large with Y, La or Lu.", "No lower state came from starting with parallel or opposed spins."]}, "run_times": {"relaxation_and_ground_state": ["Our DFT code, r²SCAN single point, 11 runs: from 6 s (5 atoms, 128 k-points, spin-polarised) to 25 s (10 atoms, 256 k-points, spin-polarised, light settings) on 4 vCPUs, summing to 2.0 min.", "Our DFT code, r²SCAN relaxation, 2 runs (5 atoms, 5 steps): 8 s (512 k-points) and 16 s (1,200 k-points) on 4 vCPUs (AMD EPYC).", "Our DFT code, r²SCAN single point with band energies (5 atoms, 600 k-points, bands at 284 k-points): 10 s on 4 vCPUs (AMD EPYC).", "Together these used 10 vCPU-minutes."]}}